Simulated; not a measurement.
{"formula": "CrHfN2", "space_group": "R-3m", "property": "Bader charges", "method": {"name": "r²SCAN, with Bader's analysis of the density", "program": "our DFT code", "known_error": "In our tests on over 100 crystals, our DFT code's and VASP's mean charges of an element differed by 0.01 e in the median, and by about 0.3 e at most, in perchlorates, where our DFT code's match a calculation with all the electrons."}, "notes": ["A Bader charge is not an oxidation state: in a salt it's usually smaller, and in an alloy it also counts how the atoms share the space.", "Our own script averages the atoms' charges, and gives any maximum of the density on a bond between two like atoms of a non-metal or metalloid to those atoms.", "Electrons between the atoms, as in an electride, count as an atom's unless the density has a maximum there.", "The values leave out spin–orbit coupling.", "The remaining notes are on the crystal's structure and ground state.", "r²SCAN can give a metal moments that are too large, or that the real one lacks, and can choose the wrong order.", "r²SCAN puts the magnetic metals Cr, Fe and Co too low in energy beside many of their compounds, so this crystal's energy above the hull may be too high."], "values": {"mean_charges_e": {"Cr": 1.45, "Hf": 2.17, "N": -1.81}, "mean_basin_volumes_Å3": {"Cr": 8.3, "Hf": 10.3, "N": 11.1}}, "structure": {"cell": {"a": 3.131, "c": 14.413}, "sites": [["Cr", "3a", 0, 0, 0], ["Hf", "3b", 0, 0, 0.5], ["N", "6c", 0, 0, 0.2551]], "relaxed_in": "r²SCAN", "starting_structure": "a calculated one from the Alexandria database"}, "ground_state": {"method": "r²SCAN", "program": "our DFT code", "energy_above_hull_meV_per_atom": 65, "magnetic_order": "ferromagnetic"}, "run_times": {"this_property": ["Our DFT code, r²SCAN single point with Bader charges (4 atoms, 5,292 k-points, spin-polarised): 53 s on 4 vCPUs (AMD EPYC)."]}}